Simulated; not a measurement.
{"formula": "HgO", "space_group": "P3_221", "property": "vacancy", "of": {"defect": "Hg vacancy", "charge": 0}, "method": {"name": "r²SCAN+rVV10 supercell, relaxed in a fixed cell", "program": "dft", "known_error": "In 25 pure metals the vacancy's energy was 0.3 eV from the measured one on average and up to 1.1 eV off, and five vacancies other than O's in compounds with a gap were 0.2 to 1.1 eV too low; no alloy or metallic compound was checked, and of magnetic compounds only two oxides, whose O vacancies were 0.3 and 0.9 eV too high."}, "notes": ["Only the neutral defect was calculated, though in a crystal with a gap a charged one may cost less.", "The values leave out spin–orbit coupling.", "The remaining notes are on the crystal's structure and ground state.", "The gap in r²SCAN+rVV10 is typically 20 to 30% too narrow, by our tests."], "structure": {"cell": {"a": 3.567, "c": 8.733}, "sites": [["Hg", "3a", 0.2426, 0, "2/3"], ["O", "3b", 0.5371, 0, "1/6"]], "relaxed_in": "r²SCAN+rVV10", "starting_structure": "a calculated one from the Materials Project"}, "values": {"formation_energy_with_its_atom_put_in_its_element_eV": null, "element_as": null, "change_of_net_moment_muB": null}, "ground_state": {"method": "r²SCAN+rVV10", "program": "dft", "energy_above_hull_meV_per_atom": 0, "magnetic_order": "none"}, "notes_on_the_results": {"notes": ["Its energy isn't settled. Of the 41 atoms over 5.0 Å away, it moves 1 by more than the 0.5 Å that is allowed. The largest such move is O's 0.63 Å, so the supercell may be too small for it, or the crystal unstable. In a supercell of 72 atoms that repeats every 11.3 Å, the calculation gave 3.56 eV for the vacancy, against solid Hg (space group R-3m). A lone vacancy's energy in this crystal may be very different, so nothing here counts as a value. A learned potential (PET-OMat) gave DFT its first guess."]}, "run_times": {"this_property": ["The learned potential PET-OMat, relaxations of a supercell with a vacancy (71 atoms, 1 defect position): 77 s on 16 vCPUs (AMD EPYC).", "r²SCAN+rVV10 relaxation in a fixed cell, 4 runs (9 k-points): from 55 s (72 atoms, 6 steps) to 2.2 min (71 atoms, 11 steps) on 16 vCPUs (AMD EPYC), summing to 6.7 min.", "r²SCAN+rVV10 single point, 8 runs (71 atoms): from 31 s (9 k-points) to 1.9 min (9 k-points, spin-polarised) on 16 vCPUs (AMD EPYC), summing to 11 min.", "r²SCAN+rVV10 single point, 2 runs (6 atoms): 4 s (108 k-points) and 6 s (192 k-points) on 4 vCPUs (AMD EPYC).", "Together these used 5.0 vCPU-hours.", "Its runs, timed or not, include those on the perfect crystal, but not any shared ones behind its element's energy."]}}